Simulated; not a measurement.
{"formula": "TiCu", "space_group": "P4/nmm", "property": "surface energy and work function", "of": {"face": "(0 0 1)", "termination": "Cu, with Ti at 1.44 Å beneath it as cut"}, "method": {"name": "r²SCAN on a slab", "program": "dft", "known_error": "In our r²SCAN tests, work functions were 0.2 eV too low on average and up to 0.7 (37 faces of 16 crystals), and five elements' mean surface energies within 21% of measurement; compounds' are untested."}, "notes": ["The surface stress is rough: in our test on one face of a metal, it went from 0.8 to 1.9 N/m with the mesh and the thickness.", "The cut breaks 41.6 Cu–Cu (2.54 Å) and 20.8 Ti–Cu (2.72 Å) bonds per nm², for the two new faces together.", "The slab is bare and stoichiometric. A learned potential (PET-OMat) chose its cut and starting positions, from which r²SCAN relaxed it. A reconstruction may have been missed, and no other thickness was tried."], "caution": "The crystal's structure or ground state is in some doubt; see the notes after the results.", "values": {"surface_energy_J_per_m2": 2.02, "work_function_eV": 4.5, "tensile_surface_stress_averaged_over_directions_N_per_m": 3.4, "outer_atoms_move_out_from_slab_middle_A": {"Cu": 0.04}}, "structure": {"origin_choice": 2, "cell": {"a": 3.1, "c": 5.868}, "sites": [["Ti", "2c", 0.25, 0.25, 0.1459], ["Cu", "2c", 0.25, 0.25, 0.6092]], "relaxed_in": "r²SCAN", "starting_structure": "a measured one from the Crystallography Open Database", "slab": {"atoms": 12, "thickness_A": 17.6, "surface_cell": {"a": 3.1, "b": 3.1, "gamma": 90.0}}}, "ground_state": {"method": "r²SCAN", "program": "dft", "energy_above_hull_meV_per_atom": 0, "magnetic_order": "none"}, "notes_on_the_results": {"notes": ["The remaining notes are on the crystal's structure and ground state.", "Learned potentials relaxed some other structures of this formula and put them higher, and DFT didn't calculate them, so one may still be lower."]}, "run_times": {"this_property": ["The learned potential PET-OMat, first guess at the structure, which DFT may not use (4 atoms): 8 s on 4 vCPUs (AMD EPYC).", "The learned potential PET-OMat, screening and relaxations of candidate slabs, 3 runs (at most 112 atoms): from 26 s (1 face) to 89 s (14 faces) on 16 vCPUs (AMD EPYC), summing to 2.8 min.", "r²SCAN relaxation in a fixed cell, 5 runs (cell with vacuum): from 24 s (12 atoms, 144 k-points, 4 steps) to 14 min (48 atoms, 36 k-points, 5 steps) on 16 vCPUs, summing to 34 min.", "r²SCAN single point, 6 runs: from 22 s (4 atoms, 3,888 k-points) to 80 s (8 atoms, 2,160 k-points) on 4 vCPUs (AMD EPYC), summing to 5.4 min.", "r²SCAN single point, 4 runs (cell with vacuum): from 30 s (20 atoms, 180 k-points) to 7.5 min (48 atoms, 90 k-points) on 16 vCPUs (AMD EPYC), summing to 14 min.", "Together these used 14 vCPU-hours.", "These runs were for 5 cuts of its faces together."]}}